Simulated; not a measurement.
{"formula": "NpO2Br2", "space_group": "I4/mmm", "property": "Bader charges", "method": {"name": "r²SCAN+rVV10, with Bader's analysis of the density", "program": "our DFT code", "known_error": "In our tests on over 100 crystals, our DFT code's and VASP's mean charges of an element differed by 0.01 e in the median, and by about 0.3 e at most, in perchlorates, where our DFT code's match a calculation with all the electrons."}, "notes": ["A Bader charge is not an oxidation state: in a salt it's usually smaller, and in an alloy it also counts how the atoms share the space.", "Our own script averages the atoms' charges, and gives any maximum of the density on a bond between two like atoms of a non-metal or metalloid to those atoms.", "The values leave out spin–orbit coupling.", "The remaining notes are on the crystal's structure and ground state.", "A partly filled 5f shell has several states in r²SCAN, and a calculation can end in one that is up to 0.1 eV per atom above the lowest, with another gap and another ranking of the magnetic orders.", "The ground state's moments on neptunium are the spins alone, without the orbital moments that spin–orbit coupling brings. The real moments on neptunium, and their order, may be quite different, or they may vanish.", "r²SCAN puts the filled 5f levels of neptunium too high and the empty ones too low, so the real gap may be much wider than r²SCAN's, as it was by 1.5 to 2 eV in our tests of three dioxides.", "With spin–orbit coupling a gap in r²SCAN+rVV10 is usually too narrow, so it needn't be nearer the real one than the gap without.", "r²SCAN+rVV10 can choose the wrong magnetic order, or give one to a crystal that really has none."], "values": {"mean_charges_e": {"Np": 2.66, "O": -0.97, "Br": -0.36}, "mean_basin_volumes_Å3": {"Np": 15.3, "O": 15.9, "Br": 39.0}}, "structure": {"cell": {"a": 4.066, "c": 15.565}, "sites": [["Np", "2a", 0, 0, 0], ["O", "4c", 0, 0.5, 0], ["Br", "4e", 0, 0, 0.1691]], "relaxed_in": "r²SCAN+rVV10", "starting_structure": "a guess, made by putting other elements into another crystal's structure, and relaxing or resizing it with learned potentials"}, "ground_state": {"method": "r²SCAN+rVV10", "program": "our DFT code", "energy_above_hull_meV_per_atom": 126, "magnetic_order": "antiferromagnetic"}, "notes_on_the_results": {"notes": ["The basins leave out 3% of the cell, where the density is under 0.001 electrons per bohr³."]}, "run_times": {"this_property": ["Our DFT code, r²SCAN+rVV10 single point with Bader charges (10 atoms, 200 k-points, spin-polarised): 26 s on 16 vCPUs (Intel Xeon)."]}}